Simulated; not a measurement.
{"formula": "SrCoGe2", "space_group": "Cmcm", "property": "plasma frequency and Fermi velocity", "method": {"name": "r²SCAN", "program": "The DFT code and BoltzTraP2 26.3.1", "known_error": "In our tests on 28 metals, its plasma frequencies missed the measured ones by 13% in the median and were mostly too high, most of all in the magnets Fe and FeSn, at 1.7 and 2.6 times the measured."}, "notes": ["BoltzTraP2 interpolated the bands from 1343 irreducible k-points. The sums over the Fermi surface are at 300 K, without spin–orbit coupling. The plasma frequency is Drude's, unscreened. All electrons are taken to have one mean free path λ, which isn't calculated. Correlations that make electrons heavier are left out.", "These are the figures of the magnetic order that is given, and can change much with that order.", "The remaining notes are on the crystal's structure and ground state.", "r²SCAN puts the magnetic metals Cr, Fe and Co too low in energy beside many of their compounds, so one that has been made can seem unstable, most of all where that element is among its competing phases."], "caution": "The crystal's structure or ground state is in some doubt; see the notes after the results.", "structure": {"cell": {"a": 4.455, "b": 16.88, "c": 4.193}, "sites": [["Sr", "4c", 0, 0.1062, 0.25], ["Co", "4c", 0, 0.316, 0.25], ["Ge", "4c", 0, 0.454, 0.25], ["Ge", "4c", 0, 0.75, 0.25]], "relaxed_in": "r²SCAN", "starting_structure": "a calculated one from the Alexandria database"}, "values": {"plasma_frequency_eV": 3.09, "rms_fermi_velocity_1e5_m_per_s": 3.84, "resistivity_times_mean_free_path_1e-16_ohm_m2": 20.5, "lowest_plasma_frequency_eV": 2.08, "highest_plasma_frequency_eV": 4.47, "resistivity_times_mean_free_path_along_best_axis_1e-16_ohm_m2": 10.1, "resistivity_times_mean_free_path_along_worst_axis_1e-16_ohm_m2": 43.4}, "ground_state": {"method": "r²SCAN", "program": "dft", "energy_above_hull_meV_per_atom": 61, "magnetic_order": "antiferromagnetic"}, "notes_on_the_results": {"notes": ["The plasma frequency is 4.47 eV along c, 2.10 along a and 2.08 along b, with a root mean square of 3.09. On their own k-mesh, these sums have 0.49 states per eV and atom at the Fermi level.", "The resistivity times λ is 10.1 × 10⁻¹⁶ Ω m² along c, 41.5 along b and 43.4 along a, with a harmonic mean of 20.5.", "The remaining notes are on the crystal's structure and ground state.", "Only some starts reach its moments, and DFT often gives such a metal moments that the real one lacks, so this one's may not be real.", "In its magnetic order, a distortion strains the crystal by up to 0.3% and shifts atoms by up to 0.04 Å, which is averaged out in the structure that is given."]}, "run_times": {"this_property": ["r²SCAN single point with band energies, 9 runs (16 atoms, 288 k-points, spin-polarised): from 45 s (bands at 77 k-points) to 90 s (bands at 492 k-points) on 16 vCPUs (AMD EPYC), summing to 11 min.", "BoltzTraP2, band interpolation and Boltzmann transport, 4 runs (16 atoms, 22 bands): from 5 s (77 irreducible k-points) to 10 s (1,343 irreducible k-points) on 4 vCPUs (AMD EPYC), summing to 26 s.", "Together these used 2.9 vCPU-hours."]}}